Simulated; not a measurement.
{"formula": "MgCoAs2O7", "space_group": "P2_1/c", "property": "band gap", "method": {"name": "HSE06, without phonons or spin–orbit coupling", "program": "dft", "known_error": "In our tests on 44 magnetic insulators of 3d metals, HSE06 missed the measured gap, mostly an edge of absorption, by 0.7 eV on average, and was usually too wide."}, "notes": ["HSE06's band edges were sought on its k-mesh, at points where the ground state's bands lie at or near their edges, and where its own levels pointed to a narrower gap. So a place that symmetry doesn't fix is usually taken from those bands, and is only rough.", "Excitations within a partly filled d shell can absorb light far below this gap.", "Coordinates of k are in the reciprocal axes of the conventional cell.", "The remaining notes are on the crystal's structure and ground state.", "r²SCAN+U can choose the wrong magnetic order, or give one to a crystal that really has none."], "caution": "The crystal's structure or ground state is in some doubt; see the notes after the results.", "structure": {"cell": {"a": 7.208, "b": 8.527, "c": 9.572, "beta": 114.73}, "sites": [["Mg", "4e", 0.2319, 0.0691, 0.1132], ["Co", "4e", 0.3065, 0.0573, 0.6722], ["As", "4e", 0.0458, 0.736, 0.7319], ["As", "4e", 0.4774, 0.7289, 0.0365], ["O", "4e", 0.0169, 0.5921, 0.6059], ["O", "4e", 0.1471, 0.2446, 0.7139], ["O", "4e", 0.0992, 0.5925, 0.1776], ["O", "4e", 0.2426, 0.6663, 0.901], ["O", "4e", 0.3642, 0.2414, 0.551], ["O", "4e", 0.4501, 0.5998, 0.6118], ["O", "4e", 0.4763, 0.0796, 0.3394]], "relaxed_in": "r²SCAN+U (U = 2.3 eV on Co)", "starting_structure": "a calculated one from the Materials Project"}, "values": {"band_gap_eV": 4.01, "gap_type": "indirect, but nearly direct", "valence_top_at": "near k = (0.17, 0.49, −0.54)", "conduction_bottom_at": "Γ", "least_direct_gap_eV": 4.04, "least_direct_gap_at": "Γ", "sizes_of_the_largest_moments_within_atomic_spheres_μB": {"Co": 2.58}}, "ground_state": {"method": "r²SCAN+U", "program": "dft", "energy_above_hull_meV_per_atom": 4, "band_gap_eV": 3.08, "magnetic_order": "antiferromagnetic"}, "notes_on_the_results": {"notes": ["The remaining notes are on the crystal's structure and ground state.", "The crystal's relaxation moved far from the starting structure."]}, "run_times": {"this_property": ["HSE06 single point with band energies (44 atoms, 12 k-points, bands at 7 k-points, spin-polarised): 4.2 min on 32 vCPUs (Intel Xeon)."]}}